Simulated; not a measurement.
{"formula": "Fe2(SO4)3", "space_group": "P2_1/c", "property": "effective masses", "method": {"name": "r²SCAN+U without spin–orbit coupling or phonons, as the bare bands' conductivity masses, averaged over each edge's carriers at 300 K", "program": "The DFT code and BoltzTraP2 26.3.1"}, "notes": ["A carrier's mass is the harmonic mean over directions.", "The distance to the next band is the least at one k-point, among the states within 0.1 eV of the edge.", "A density-of-states mass is that of one band with both spins which would hold as many carriers.", "The moments are held in their order, which a real crystal may have lost at 300 K. Another order, even of nearly the same energy, can halve or double a heavy mass.", "Values are capped at 50 mₑ. A heavier mass is only rough, and the interpolation's noise can make it far too light.", "These masses can depend strongly on the U, and with the same U two codes differed by a quarter in one of our tests. Real carriers in such a crystal may hop as small polarons, which are left out.", "Coordinates of k are in the reciprocal axes of the conventional cell.", "The remaining notes are on the crystal's structure and ground state.", "In our tests on oxides, the gap in r²SCAN with a U missed measured ones by 0.5 eV on average, and was about as often too wide as too narrow.", "r²SCAN+U can choose the wrong magnetic order, or give one to a crystal that really has none."], "caution": "Some of these results are doubtful; see the notes after them.", "values": {"electron_mass_mₑ": "over 50", "electron_masses_by_direction_mₑ": {"at 2° from c": "over 50", "at 2° from the normal to the bc plane": "over 50", "along b": "over 50"}, "electron_density_of_states_mass_mₑ": 18, "effective_density_of_conduction_states_at_300_K_per_cm3": 1.9e+21, "conduction_bottom_at": "near k = (0.32, 0, −0.1)", "distance_to_the_next_conduction_band_of_its_spin_eV": 0.0, "distance_to_the_conduction_bottom_of_the_other_spin_eV": 0.04, "hole_mass_mₑ": 14, "hole_masses_by_direction_mₑ": {"at 12° from the normal to the bc plane": 11, "along b": 12, "at 12° from c": 24}, "hole_density_of_states_mass_mₑ": 10, "effective_density_of_valence_states_at_300_K_per_cm3": 8.5e+20, "valence_top_at": "near k = (0.2, 0.02, −0.69)", "distance_to_the_next_valence_band_of_its_spin_eV": 0.0, "distance_to_the_valence_top_of_the_other_spin_eV": 0.02}, "structure": {"cell": {"a": 8.328, "b": 8.586, "c": 14.247, "beta": 124.97}, "sites": [["Fe", "4e", 0.1323, 0.0338, 0.3835], ["Fe", "4e", 0.3683, 0.0344, 0.1152], ["S", "4e", 0.0364, 0.6159, 0.6453], ["S", "4e", 0.2552, 0.1197, 0.6511], ["S", "4e", 0.4567, 0.7477, 0.9946], ["O", "4e", 0.0343, 0.7269, 0.1859], ["O", "4e", 0.1077, 0.5029, 0.7388], ["O", "4e", 0.1177, 0.0814, 0.6811], ["O", "4e", 0.1633, 0.0898, 0.529], ["O", "4e", 0.1651, 0.0735, 0.9496], ["O", "4e", 0.1685, 0.6121, 0.6074], ["O", "4e", 0.2666, 0.6724, 0.9485], ["O", "4e", 0.3023, 0.213, 0.1758], ["O", "4e", 0.3843, 0.1343, 0.4382], ["O", "4e", 0.4336, 0.0235, 0.7194], ["O", "4e", 0.4594, 0.6902, 0.3989], ["O", "4e", 0.4853, 0.627, 0.5734]], "relaxed_in": "r²SCAN+U (U = 2.5 eV on Fe)", "starting_structure": "a measured one from the Crystallography Open Database"}, "ground_state": {"method": "r²SCAN+U", "program": "dft", "energy_above_hull_meV_per_atom": 0, "magnetic_order": "ferrimagnetic"}, "notes_on_the_results": {"notes": ["Electrons, whose edge lies at a point near k = (0.32, 0, −0.1): 51 mₑ at 2° from c, 67 at 2° from the normal to the bc plane and 88 along b, with a harmonic mean of 65. Their density-of-states mass, that of one band with both spins which would hold as many carriers as all their valleys do, is 17.9 mₑ. At the edge's own wavevector, the next band of its spin lies 0.04 eV higher. Among the states within 0.1 eV of the edge, that vertical distance falls to zero. The other spin's edge lies about 0.04 eV higher.", "The remaining notes are on the crystal's structure and ground state.", "Its volume ends 6% larger than in the measured structure from which it began, which is beyond the usual error.", "Its opposed Fe moments are equal, as in an antiferromagnet, and it counts as ferrimagnetic only because no symmetry relates their sites."], "on_the_method": {"known_error": "We have no test on magnets or on bands as narrow as its electrons' and holes', whose masses depend strongly on the functional and the U, and whose real carriers often hop as small polarons."}}, "run_times": {"this_property": ["r²SCAN+U single point with band energies, 8 runs (68 atoms, 60 k-points, spin-polarised): from 48 s (bands at 2 k-points) to 5.3 min (bands at 160 k-points) on 16 vCPUs (AMD EPYC), summing to 30 min.", "BoltzTraP2, band interpolation and Boltzmann transport (68 atoms, 61 bands, 353 irreducible k-points): 13 s on 4 vCPUs (AMD EPYC).", "Together these used 7.9 vCPU-hours."]}}